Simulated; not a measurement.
{"compound": "IrF6", "formula": "F6Ir", "g_per_mol": 306.2, "ligands_with_charges_guessed_from_their_bond_lengths": {"F": "[F-], bound by 1 F"}, "crystal": "The start is a measured structure (Drews et al., 2006, doi:10.1021/ic052029f; COD 4343835). As it's used here, it's in Pnma and is made of molecules, with 4 F6Ir in a primitive cell.", "method": "Plane-wave PAW DFT in VASP 6.6.1, at 520 eV, without spin–orbit coupling. rev-vdW-DF2 relaxed the crystal, with its cell and in its starting symmetry unless a mode at Γ proved clearly unstable, and the free molecule. r²SCAN-D4, r²SCAN+rVV10 and, in all but the dearest crystals, PBE0-D4 are single points on those structures. The compound is taken to stay this crystal and to evaporate whole: melting, other crystal forms, the loss of a ligand and decomposition weren't calculated, so a value doesn't show that it can be sublimed. Each molecule is in a cube that keeps it over 9 Å from its images, with a dipole correction. The crystal's k-mesh is 3×2×2 for its energies, in a primitive cell of 5.0×8.6×9.4 Å. PBE0's exact exchange is cut off at 7 Å in both phases. No larger or smaller molecule was tried in the vapour. Every method shares rev-vdW-DF2's harmonic vibrations. The crystal has no thermal expansion or disorder, which overstates the entropy of sublimation and the pressure. The gas is ideal, with one conformer and any mirror image. Above its melting point the real pressure is the liquid's, which is lower. The vibrations come from finite differences, of 0.015 Å in the gas and 0.015 Å in the crystal, in a cell of 112 atoms at one k-point, with Phonopy and no dipole–dipole correction. Imaginary modes count as real, and none as under 8 cm⁻¹.", "known_errors": ["In a check against measurements, rev-vdW-DF2 met our marks for enthalpies and temperatures, but missed our mark for changes between like compounds. They're mostly halides, carbonyls, cyclopentadienyls and β-diketonates, with no amide or alkoxide. Some vibrations, single points and gases' shapes were redone after its first scores.", "On 69 measured crystals the enthalpy's mean error was 13% in rev-vdW-DF2, 13% in r²SCAN-D4, 19% in r²SCAN+rVV10 and 11% in PBE0-D4, with biases of +8%, +3%, +17% and +3%. Part of that is the measurements', as two of one compound differ by 13% on average, in the 39 that have several. In rev-vdW-DF2 the change between 92 like pairs was off by 14 kJ/mol (81% of its mean size), with the right sign in 40 of the 53 changes of 10 kJ/mol or more.", "On 29, the kelvins at which a measured pressure is reached were off by 8%, 12%, 8% and 12%, in that order of methods, and the pressures by a mean 1.0, 1.6, 1.0 and 1.7 powers of ten. For the 16 metal-organics, hypothetical packings included, log10 of the calculated pressure over the measured one averaged +1.2, +1.9, +0.1 and +2.4, and 9 M(acac)3's entropies of sublimation were 12 to 20% too high, which r²SCAN+rVV10's high enthalpies offset.", "Hypothetical packings were off by 24% in 25 enthalpies and 15% in 6 temperatures, in rev-vdW-DF2. The worst temperature, ZrBr4's, was off by -44%.", "A second DFT program, our DFT code, repeated 44 early crystals' static energies on the same structures. It differed by a mean 1.5% in r²SCAN+rVV10, but was always lower in rev-vdW-DF2: by 4 to 7% for compounds with carbon, and by up to 18% for halides.", "In small crystals, 680 eV (six tested) or finer grids (five) moved the static energies by 0.6% at most. Another 3 Å on the least vacuum and the mesh's least repeat (eleven) moved them by up to 0.3%, or 2% in SbI3. A larger cell for the vibrations moved six crystals' entropies by up to 1.6%, and their lowest optical modes by up to 7%, but in 39 whose first cell had forces of over 0.04 eV/Å it moved the entropy by up to 6%, and in 17 of those a low mode by 10 to 58%. ", "For a random 30 early molecules of over 35 atoms, a longer search of the gas's shapes, from another seed, gained at most 0.6 kJ/mol (0.3% of the static energy). "], "spin": {"net_unpaired_electrons": "3", "about": "The lowest that was found in r²SCAN, for the molecule in its starting shape. It's held in both phases, with the crystal's molecules parallel.", "others_in_kJ_per_mol_above_it": {"1": 46}}, "sublimation": [{"change": "IrF6, crystal → IrF6, gas", "static_energy_kJ_per_mol": {"rev-vdW-DF2": 38.4, "r²SCAN-D4": 44.1, "r²SCAN+rVV10": 54.8, "PBE0-D4": 37.5, "range": "17.3 kJ/mol, 40% of their mean size"}, "enthalpy_at_298_K_kJ_per_mol": {"rev-vdW-DF2": 33.3, "r²SCAN-D4": 39.1, "r²SCAN+rVV10": 49.7, "PBE0-D4": 32.4, "range": "17.3 kJ/mol, 45% of their mean size"}, "entropy_at_298_K_and_1_bar_J_per_mol_K": 149, "zero_point_change_kJ_per_mol": -2.0}], "vapour_pressure_over_the_crystal": {"°C": [-150, -100, -50, 25], "log10_Pa": {"rev-vdW-DF2": [-1.8, 2.6, 4.9, 6.9], "r²SCAN-D4": [-4.2, 0.8, 3.6, 5.9], "r²SCAN+rVV10": [-8.8, -2.4, 1.1, 4.1], "PBE0-D4": [-1.4, 2.8, 5.1, 7.1], "range": [7.4, 5.2, 4.0, 3.0]}, "K_at_which_it_is_133_Pa_(1_Torr)": {"rev-vdW-DF2": 166, "r²SCAN-D4": 193, "r²SCAN+rVV10": 244, "PBE0-D4": 162, "range": "82 K, 43% of their mean size"}}, "parts_of_the_first_static_energy_kJ_per_mol": {"parting_the_rigid_molecules_in_rev-vdW-DF2": 38.4, "their_relaxing_in_the_gas_in_rev-vdW-DF2": 0.0, "the_D4_term_of_r²SCAN-D4": 21.7, "the_D4_term_of_PBE0-D4": 42.9}, "in_rev-vdW-DF2": {"mean_bonds_Å": {"measured": {"Ir–F": 1.833}, "relaxed_crystal": {"Ir–F": 1.875}, "gas": {"Ir–F": 1.874}}, "crystal": {"density_g_per_cm3": 4.98, "short_contacts_between_molecules_Å": {"F···F": 2.95, "Ir···F": 3.63}, "lowest_optical_modes_at_Γ_cm-1": "25 30 31 34 35 36 42 47 49 50 58 60", "space_group": "Pnma", "hall_symbol": "-P 2ac 2n", "cell_Å_and_degrees": [9.449, 8.624, 5.013, 90.0, 90.0, 90.0], "fractional_sites": "Ir 0.3742 0.2500 0.5918; F 0.2586 0.2500 0.8962; F 0.4881 0.0964 0.7468; F 0.2601 0.0965 0.4378; F 0.4906 0.2500 0.2888"}, "gas": {"IrF6": {"search": "The learned potential OrbMol-v2 relaxed 8 shaken starts, with any groups turned, and no other isomer tried. DFT relaxed the shape that it has in the crystal's start, and the potential's lowest. They ended within 0.3 kJ/mol.", "ligand_atoms_at_bonding_distance": "Ir has 6 F", "dipole_D": 0.0, "symmetry_within_0.3_Å": {"symmetry_number": 24}, "lowest_modes_cm-1": "197 197 197 247 247 247 264 264 264 621 621 665", "structure_Å": "Ir 0.000 0.000 0.000; F -1.173 1.374 -0.499; F -1.211 -0.554 1.319; F 0.819 1.148 1.234; F -0.819 -1.148 -1.234; F 1.211 0.554 -1.319; F 1.173 -1.374 0.499"}}}, "run_times": ["r²SCAN single point on a molecule, to choose its spin, in VASP, 2 runs (7 atoms): 123 to 190 s each on 16 vCPUs (AMD EPYC).", "rev-vdW-DF2 relaxation of a crystal and its cell in VASP (28 atoms): 414 s on 16 vCPUs (AMD EPYC).", "rev-vdW-DF2 force constants of a crystal by finite differences in VASP (112 atoms): 3,968 s on 16 vCPUs (AMD EPYC).", "phonons and free energies from the force constants, in Phonopy (28 atoms): 2 s on 4 vCPUs (Intel Xeon).", "single points on a crystal, up to r²SCAN+rVV10, in VASP (28 atoms): 163 s on 16 vCPUs (Intel Xeon).", "single points on a crystal, up to PBE0, in VASP (28 atoms): 2,280 s on 16 vCPUs (AMD EPYC).", "rev-vdW-DF2 single point on a molecule in its crystal's shape, in VASP (7 atoms): 1,202 s on 16 vCPUs (Intel Xeon).", "a search of a molecule's shapes, with the learned potential OrbMol-v2 (7 atoms): 11 s on 8 vCPUs (AMD EPYC).", "rev-vdW-DF2 relaxation of a molecule in VASP, 2 runs (7 atoms): 401 to 524 s each on 16 vCPUs (AMD EPYC).", "rev-vdW-DF2 force constants of a molecule by finite differences in VASP (7 atoms): 752 s on 16 vCPUs (AMD EPYC).", "single points on a molecule, up to r²SCAN+rVV10, in VASP (7 atoms): 1,255 s on 16 vCPUs (AMD EPYC).", "single points on a molecule, up to PBE0, in VASP (7 atoms): 2,062 s on 16 vCPUs (AMD EPYC)."]}